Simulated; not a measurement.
{"formula": "C10H18N2O8Zn", "space_group": "P2_1/c", "property": "point defect", "of": {"defect": "N vacancy"}, "method": {"name": "r²SCAN+rVV10 supercell at one k-point, searched from several starting structures in PBEsol, corrected for its size, and set against HSE06's band edges", "program": "VASP 6.6.1, with our DFT code for the band edges and the permittivity, and pydefect 0.10.1 for the correction", "known_error": "Seven anion vacancies' levels were 0.6 eV from measured ones on average; formation energies were 0.5 eV off for Schottky and Frenkel pairs, nearly all in halides, and a like calculation of neutral oxygen vacancies was 0.8 eV off."}, "notes": ["Charges from +3 to −1 were calculated, in a supercell of 156 atoms whose images lie 8.7 Å apart. There, at one mean-value k-point, away from Γ, VASP relaxed 16 defect structures with PBEsol, and then, with r²SCAN+rVV10, the best at each charge that the defect held. A relaxation stops, often at its first step in the second functional, once it is predicted to gain under 4 meV more in the first or 8 meV in the second, and that gain is counted. One that runs out of steps may have up to 50 meV left. The size correction (after Kumagai and Oba) uses a static permittivity of 3.4 to 5.0 by axis.", "Only the nearest neighbours are listed, so longer bonds may be left out.", "The remaining notes are on the crystal's structure and ground state.", "The gap in r²SCAN+rVV10 is typically 20 to 30% too narrow, by our tests."], "caution": "Some of these results are doubtful; see the notes after them.", "structure": {"cell": {"a": 8.327, "b": 11.795, "c": 7.905, "beta": 114.98}, "sites": [["N", "4e", 0.4272, 0.2171, 0.0264], ["H", "4e", 0.1146, 0.7065, 0.5533], ["H", "4e", 0.1226, 0.6594, 0.745], ["H", "4e", 0.162, 0.2411, 0.9423], ["H", "4e", 0.3265, 0.1233, 0.4184], ["H", "4e", 0.3104, 0.6843, 0.2906], ["H", "4e", 0.374, 0.6289, 0.5176], ["H", "4e", 0.4514, 0.563, 0.364], ["H", "4e", 0.4686, 0.6216, 0.8747], ["H", "4e", 0.5286, 0.1601, 0.4082], ["Zn", "2a", 0, 0, 0], ["C", "4e", 0.0077, 0.0352, 0.3829], ["C", "4e", 0.0345, 0.5785, 0.9665], ["C", "4e", 0.2677, 0.1774, -0.0042], ["C", "4e", 0.418, 0.6437, 0.4075], ["C", "4e", 0.4541, 0.1646, 0.4932], ["O", "4e", 0.0183, 0.0802, 0.2449], ["O", "4e", 0.0773, 0.6731, 0.9265], ["O", "4e", 0.1451, 0.6391, 0.6349], ["O", "4e", 0.239, 0.0771, 0.0234]], "relaxed_in": "r²SCAN+rVV10", "starting_structure": "a measured one from the Crystallography Open Database"}, "values": {"stable_charges": null, "transition_levels": null, "formation_energy_with_fermi_level_at_valence_band_top_eV": null, "formation_energy_with_fermi_level_in_mid_gap_eV": null}, "ground_state": {"method": "r²SCAN+rVV10", "program": "our DFT code", "energy_above_hull_meV_per_atom": 180, "magnetic_order": "none"}, "notes_on_the_results": {"notes": ["The band edges are HSE06's, by our DFT code, 4.6 eV apart. Aligned by the mean electrostatic potential, HSE06's valence-band top lies 0.80 eV below r²SCAN+rVV10's, and its conduction-band bottom 0.44 eV above r²SCAN+rVV10's, whose gap is 3.35 eV with the supercell's settings. Unless it is said below, a deep level stays put while those edges move, so its depth changes by that edge's shift.", "The defect's levels aren't settled, since at a charge of +3, +1 and −1 a run didn't finish or didn't settle.", "The study goes on without counting those runs of the defect, so none of the numbers below is settled. That leaves no calculated state at a charge of +3, though one there may be stable. It may lie far lower, so any formation energy below may be far too high, and any charge beyond those that were calculated is a guess. As the Fermi level rises through the gap, the defect's charge goes from +1 to 0, then −1. (+1/0) isn't settled: it comes out 0.45 eV above the valence-band top and 4.14 eV below the conduction-band bottom, but would move towards the trapped hole's level by as much as that one is too deep. The crossing (+1/−1) doesn't depend on that, and lies 1.34 eV above the valence-band top. (0/−1) lies 2.23 eV above the valence-band top and 2.37 eV below the conduction-band bottom: its hole traps itself on a single O (one with 1 C and 1 Zn neighbours). That comes from the closed shell's own orbital, counted from the band edge, which avoids the self-interaction that spreads such a carrier. This level moves with that edge, so HSE06's shift is no part of its depth.", "At a charge of +1, one H atom nearby moves 1.5 Å away from the site, and then has 1 O at 0.99 Å, while 3 other H atoms move 0.8 to 1.1 Å, and 4 atoms have between them formed 1 H–O bond of 0.99 Å and 1 C–C bond of 1.52 Å. At a charge of −1, one H atom nearby moves 2.3 Å, into the empty site, and then has 1 C at 1.12 Å, while 4 other H atoms move 1.3 to 2.1 Å, and 3 atoms have between them formed 2 C–C bonds of 1.53 Å. At a charge of 0 the defect has the trapped hole. 81% of its orbital is on one O, with 9% on one C nearby. The O's bond to C, of 1.40 Å, shortens by 0.01 Å, and its bond to Zn, of 1.92 Å, lengthens by 0.33 Å. The angle between those two bonds opens from 127° to 141°.", "Formation energy, not settled: 0.64 eV with the Fermi level in mid-gap (0.26 eV at the valence-band top and −1.66 eV at the conduction-band bottom), with a chemical potential, counted from the element at 0 K, of −0.54 eV for N, in equilibrium with elemental C, solid H₂O from the Materials Project, solid NH₃·H₂O and solid (NH₄)₂CO₃·H₂O from OQMD. By these energies the crystal can't form from H₂, N₂ and O₂ at 1000 K and 1 bar (−0.71 eV for H, −1.03 eV for N and −1.10 eV for O), so, of the growths that its competing phases allow, the one that needs the least of those gases is taken, whether or not it is the best. Where the energy is below zero, the defect would form until it had moved the Fermi level. These energies put the crystal 180 meV per atom above its competing phases of other formulas, so it is taken as level with them, which narrows the chemical potentials' range or fixes them.", "At a charge of 0 the defect can capture an electron from the conduction-band bottom, which frees 2.37 eV. Its luminescence isn't settled, since its levels aren't, so these numbers are only for information. The atoms then move, by 5.2 amu^½ Å in mass-weighted distance, and give 1.07 eV to phonons, so the emission peaks at 1.29 eV. Of that relaxation, 0.29 eV is the correction for the cell's size, mostly for the ions' polarisation beyond it. The motion and its forces are only those within the cell. By the forces that set off that motion, the phonons' mean energy is 87 meV, and so the Huang–Rhys factor is 12. That makes the band 0.72 eV wide at half its height in the cold, and 0.74 eV at 300 K. The two states' parabolas cross 0.39 eV up, which is the classical barrier to capture without light. Any error in HSE06's gap passes into these energies.", "At a charge of +3, +1 and −1 at least one starting structure didn't settle, or rearranged the whole cell, and is left out.", "The remaining notes are on the crystal's structure and ground state.", "The crystal's relaxation moved far from the starting structure.", "Its volume ends 5% smaller than in the measured structure from which it began. The calculation leaves out thermal and zero-point expansion."]}, "run_times": {"this_property": ["Our DFT code, r²SCAN single point, 2 runs (78 atoms): 8 s (20 k-points) and 20 s (60 k-points) on 16 vCPUs (AMD EPYC).", "Our DFT code, r²SCAN single point with band energies, 3 runs (78 atoms): from 20 s (20 k-points, bands at 30 k-points) to 32 s (32 k-points, bands at 4 k-points) on 16 vCPUs, summing to 73 s.", "Our DFT code, HSE06 single point with band energies (78 atoms, 10 k-points, bands at 2 k-points): 2.5 min on 32 vCPUs (AMD EPYC).", "Our DFT code, r²SCAN DFPT Γ-point phonons, permittivity and Born charges with their ground state (78 atoms, 20 k-points, further k-points of its own for the field's response): 4.6 min on 16 vCPUs (AMD EPYC).", "pydefect, finite-size charge corrections, 26 runs: 2 to 9 s each on 4 vCPUs, summing to 89 s.", "Its runs, timed or not, include those on the perfect crystal, and any on an element, but not those behind its hull of competing phases."]}}